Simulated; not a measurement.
{"formula": "Sc6N5", "space_group": "C2/m", "property": "plasma frequency and Fermi velocity", "method": {"name": "r²SCAN", "program": "The DFT code and BoltzTraP2 26.3.1", "known_error": "In our tests on 28 metals, its plasma frequencies missed the measured ones by 13% in the median and were mostly too high, most of all in the magnets Fe and FeSn, at 1.7 and 2.6 times the measured."}, "notes": ["BoltzTraP2 interpolated the bands from 476 irreducible k-points. The sums over the Fermi surface are at 300 K, without spin–orbit coupling. The plasma frequency is Drude's, unscreened. All electrons are taken to have one mean free path λ, which isn't calculated. Correlations that make electrons heavier are left out."], "values": {"plasma_frequency_eV": 3.0, "rms_fermi_velocity_1e5_m_per_s": 4.68, "resistivity_times_mean_free_path_1e-16_ohm_m2": 26.3, "lowest_plasma_frequency_eV": 2.86, "highest_plasma_frequency_eV": 3.24, "resistivity_times_mean_free_path_along_best_axis_1e-16_ohm_m2": 22.4, "resistivity_times_mean_free_path_along_worst_axis_1e-16_ohm_m2": 29.3}, "structure": {"cell": {"a": 5.537, "b": 9.57, "c": 5.535, "beta": 109.65}, "sites": [["Sc", "4i", 0.2388, 0, 0.7618], ["Sc", "8j", 0.2411, 0.1741, 0.2462], ["N", "2a", 0, 0, 0], ["N", "4g", 0, 0.3333, 0], ["N", "4h", 0, 0.1668, 0.5]], "relaxed_in": "r²SCAN", "starting_structure": "a calculated one, made by putting other elements into a structure from the Materials Project or the Crystallography Open Database and relaxing it with the learned potential PET-OMat"}, "ground_state": {"method": "r²SCAN", "program": "dft", "energy_above_hull_meV_per_atom": 0, "magnetic_order": "none"}, "notes_on_the_results": {"notes": ["The plasma frequency is 3.24 eV at 4° from the normal to the bc plane, 2.90 along b and 2.86 at 4° from c, with a root mean square of 3.00.", "The resistivity times λ is 22.4 × 10⁻¹⁶ Ω m² at 11° from the normal to the bc plane, 28.2 along b and 29.3 at 11° from c, with a harmonic mean of 26.3."]}, "run_times": {"this_property": ["r²SCAN single point with band energies, 3 runs (11 atoms, 288 k-points): from 10 s (bands at 165 k-points) to 12 s (bands at 320 k-points) on 16 vCPUs (AMD EPYC), summing to 34 s.", "BoltzTraP2, band interpolation and Boltzmann transport, 2 runs (11 atoms, 3 bands): 3 s (165 irreducible k-points) and 3 s (476 irreducible k-points) on 4 vCPUs (AMD EPYC).", "Together these used 9.5 vCPU-minutes."]}}